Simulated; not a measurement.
{"formula": "AgAlSnSe4", "space_group": "I-4", "property": "infrared spectrum", "method": {"name": "r²SCAN+rVV10, from the harmonic vibrations at Γ and the Born charges, with the response to a field in r²SCAN", "program": "dft", "known_error": "In our tests of r²SCAN on 200 measured infrared and Raman lines of 41 crystals, half of the frequencies were within 1.6% and nine in ten within 7%, soft ones worst, but no intensity was compared with a measurement."}, "notes": ["By symmetry, the optical modes are 3A, seen in Raman spectra alone; and 5B + 5E, seen in both Raman and infrared spectra.", "Only a few kinds of bond are examined in naming a mode's motion, so it may also stretch others.", "The lines are at their harmonic, transverse frequencies. Stability away from Γ wasn't calculated. Intensities are areas, averaged over directions and for a mole of the formula as it's written. A relative one has the largest as 100, and is null where symmetry forbids the line. Brackets give the direction of the field that is absorbed. Only the main shares of the kinetic energy are given.", "The values leave out spin–orbit coupling.", "The remaining notes are on the crystal's structure and ground state.", "r²SCAN+rVV10 puts Cu's and Ag's filled d levels too high, so such a compound's gap is typically 0.6 to 1.1 eV too narrow, and can close."], "values": {"infrared_active_lines": 10, "strongest_line_cm-1": 366, "its_intensity_km_per_mol": 577, "total_intensity_km_per_mol": 1454, "highest_polar_longitudinal_frequency_cm-1": 382, "lines": [{"frequency_cm-1": 46, "symmetry": "E (⊥ c)", "relative_intensity": 1, "raman_active": true, "kinetic_energy": "Se 48%, Ag 45%"}, {"frequency_cm-1": 61, "symmetry": "B (∥ c)", "relative_intensity": 1, "raman_active": true, "kinetic_energy": "Ag 53%, Sn 24%, Se 21%"}, {"frequency_cm-1": 93, "symmetry": "E (⊥ c)", "relative_intensity": 4, "raman_active": true, "kinetic_energy": "Se 52%, Sn 33%"}, {"frequency_cm-1": 127, "symmetry": "B (∥ c)", "relative_intensity": 4, "raman_active": true, "kinetic_energy": "Se 83%"}, {"frequency_cm-1": 128, "symmetry": "A", "relative_intensity": null, "raman_active": true, "kinetic_energy": "Se 100%"}, {"frequency_cm-1": 147, "symmetry": "E (⊥ c)", "relative_intensity": 9, "raman_active": true, "kinetic_energy": "Se 68%, Ag 28%"}, {"frequency_cm-1": 154, "symmetry": "B (∥ c)", "relative_intensity": 13, "raman_active": true, "kinetic_energy": "Se 63%, Ag 21%"}, {"frequency_cm-1": 173, "symmetry": "A", "relative_intensity": null, "raman_active": true, "kinetic_energy": "Se 100%"}, {"frequency_cm-1": 205, "symmetry": "A", "relative_intensity": null, "raman_active": true, "kinetic_energy": "Se 100%"}, {"frequency_cm-1": 229, "symmetry": "E (⊥ c)", "relative_intensity": 47, "raman_active": true, "kinetic_energy": "Se 60%, Sn 40%", "motion": "stretches Sn–Se"}, {"frequency_cm-1": 241, "symmetry": "B (∥ c)", "relative_intensity": 22, "raman_active": true, "kinetic_energy": "Se 61%, Sn 39%", "motion": "stretches Sn–Se"}, {"frequency_cm-1": 300, "symmetry": "B (∥ c)", "relative_intensity": 51, "raman_active": true, "kinetic_energy": "Al 81%, Se 17%", "motion": "stretches Al–Se"}, {"frequency_cm-1": 366, "symmetry": "E (⊥ c)", "relative_intensity": 100, "raman_active": true, "kinetic_energy": "Al 83%, Se 16%", "motion": "stretches Al–Se"}]}, "structure": {"cell": {"a": 5.907, "c": 10.712}, "sites": [["Ag", "2a", 0, 0, 0], ["Al", "2c", 0, 0.5, 0.25], ["Sn", "2b", 0, 0, 0.5], ["Se", "8g", 0.2465, 0.2402, 0.3563]], "relaxed_in": "r²SCAN+rVV10", "starting_structure": "a calculated one from the Materials Project"}, "ground_state": {"method": "r²SCAN+rVV10", "program": "dft", "energy_above_hull_meV_per_atom": 14, "magnetic_order": "none"}, "notes_on_the_results": {"notes": ["The Born charges, as means over directions and each element's atoms, are 1.08 for Ag, 2.51 for Al, 3.04 for Sn and −1.66 for Se. A line's dipole needn't follow from the mean Born charges, since their principal values run from −2.43 to −0.92 for Se."]}, "run_times": {"this_property": ["r²SCAN+rVV10 finite-difference Γ-point phonons with their ground state (7 atoms, 75 k-points): 38 s on 16 vCPUs (AMD EPYC).", "r²SCAN DFPT permittivity and Born charges with their ground state (7 atoms, 75 k-points, 6×6×6 k-mesh for the density and further k-points of its own for the field's response): 30 s on 16 vCPUs (AMD EPYC).", "Together these used 18 vCPU-minutes."]}}